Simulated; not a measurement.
{"formula": "Ba5Ru2O9(O2)", "space_group": "C2/c", "property": "surface energy and band edges", "of": {"face": "(1 1 0)", "termination": "half a plane of Ba4O2, with O at 0.16 Å, O at 0.35 Å, O at 0.72 Å, 2 O at 0.93 Å, Ba3Ru2 at 1.71 Å, O at 1.91 Å, 2 O at 2.45 Å, 4 O at 2.56 Å, 2 O at 2.67 Å, O at 3.22 Å, Ba3Ru2 at 3.42 Å, 2 O at 4.20 Å, O at 4.41 Å, O at 4.78 Å, O at 4.97 Å, Ba4O2 at 5.15 Å and O at 5.33 Å beneath it as cut"}, "method": {"name": "r²SCAN on a slab", "program": "dft"}, "notes": ["The cut leaves half of one plane on each side, and a face that ends in a whole plane can have very different values.", "The cut breaks 27.8 Ba–O (2.59 to 3.16 Å) and 1.9 O–O (1.49 Å) bonds per nm², for the two new faces together.", "The slab is bare and stoichiometric. A learned potential (PET-OMat) chose its cut and starting positions, from which r²SCAN relaxed it.", "The remaining notes are on the crystal's structure and ground state.", "r²SCAN can choose the wrong magnetic order, or give one to a crystal that really has none."], "caution": "The crystal's structure or ground state is in some doubt; see the notes after the results.", "structure": {"cell": {"a": 5.981, "b": 10.311, "c": 18.094, "beta": 91}, "sites": [["Ba", "4e", 0, 0.1645, 0.25], ["Ba", "8f", 0.001, 0.4995, 0.1387], ["Ba", "8f", 0.0061, 0.165, 0.4833], ["Ru", "8f", 0.0051, 0.1677, 0.6739], ["O", "4e", 0, 0.6837, 0.25], ["O", "8f", 0.0091, 0.011, 0.6206], ["O", "8f", 0.1073, 0.4637, 0.5001], ["O", "8f", 0.2209, 0.2435, 0.8872], ["O", "8f", 0.2214, 0.0955, 0.7526], ["O", "8f", 0.2413, 0.2445, 0.6219]], "relaxed_in": "r²SCAN", "starting_structure": "a calculated one from the Alexandria database", "slab": {"atoms": 72, "thickness_A": 10.3, "surface_cell": {"a": 5.96, "b": 18.09, "gamma": 89.5}}}, "values": {"surface_energy_J_per_m2": null, "ionisation_energy_eV": null, "electron_affinity_eV": null}, "ground_state": {"method": "r²SCAN", "program": "dft", "energy_above_hull_meV_per_atom": 0, "magnetic_order": "antiferromagnetic"}, "notes_on_the_results": {"notes": ["The slab, or the cell that it's set against, may not have kept the crystal's state of spins and orbitals, since the slab has under a quarter of that cell's gap. More than 3.5 Å below the face, neighbouring atoms move 1.3 Å against each other as the slab relaxes, so it may no longer be a piece of this crystal. So its figures are unreliable, and none is given as a value.", "The remaining notes are on the crystal's structure and ground state.", "Without a U, the gap in r²SCAN of a compound with moments on an open d shell can be several times too narrow.", "The ground state leaves out spin–orbit coupling, which is strong on Ru, and can change or remove the moments, and with them the order and any gap."], "on_the_method": {"known_error": "None applies, since it gives no value."}}, "run_times": {"this_property": ["The learned potential PET-OMat, first guess at the structure, which DFT may not use (72 atoms): 15 s on 4 vCPUs (AMD EPYC).", "The learned potential PET-OMat, screening and relaxations of candidate slabs, 5 runs: from 9 s (at most 96 atoms) to 8.3 min (at most 200 atoms, 4 faces) on 16 vCPUs (AMD EPYC), summing to 20 min.", "r²SCAN relaxation in a fixed cell, 7 runs (spin-polarised, cell with vacuum): from 97 s (72 atoms, 3 k-points, 8 steps) to 4.7 min (216 atoms, 2 k-points, 6 steps) on 16 vCPUs (AMD EPYC), summing to 21 min.", "r²SCAN single point, 14 runs (spin-polarised): from 38 s (72 atoms, 20 k-points) to 6.0 min (216 atoms, 4 k-points, cell with vacuum) on 16 vCPUs (AMD EPYC), summing to 32 min.", "r²SCAN single point with band energies, 4 runs (spin-polarised): from 17 s (72 atoms, 6 k-points, bands at 1 k-point) to 14 min (144 atoms, 8 k-points, bands at 14 k-points, cell with vacuum) on 16 vCPUs (AMD EPYC), summing to 38 min.", "HSE06 single point with band energies (72 atoms, 6 k-points, bands at 3 k-points, spin-polarised): 2.2 min on 32 vCPUs (AMD EPYC).", "HSE06 single point, 3 runs (spin-polarised, cell with vacuum): from 5.2 min (72 atoms, 3 k-points) to 15 min (144 atoms, 2 k-points) on 16 vCPUs (AMD EPYC), summing to 26 min.", "Together these used 38 vCPU-hours.", "These runs were for 4 cuts of its faces together."]}}